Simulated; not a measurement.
{"formula": "GaP", "space_group": "F-43m", "property": "a dopant's or impurity's charge states, levels and formation energy", "of": {"defect": "interstitial Ag"}, "series": ["Guests between the atoms in GaP (F-43m)", "Ag between the atoms in different crystals"], "results": {"r²SCAN": {"method": {"name": "r²SCAN supercell at one k-point, searched from several starting structures in PBEsol, corrected for its size, and set against HSE06's band edges, with the energies of the states that are stable or nearly so from a larger supercell of 128 atoms", "program": "VASP 6.6.1 for the supercells and the alignment of the band edges, and our DFT code for the host's permittivities, gap in HSE06 and competing phases, with our own scripts for the search, the relaxations and the size correction", "known_error": "As it's run here, against 10 measured levels of interstitials (all in Si or Ge), this method was 0.08 eV off on average, or 7% of the gap (18% at worst), where guessing mid-gap is 27% off. Any that it didn't find in the gap (2) count as at its edge. That passed our mark. As it's run here, against 33 measured levels of 4d and 5d metals on a site (21 in Si or Ge), this method was 0.18 eV off on average, or 14% of the gap (35% at worst), and mostly too high, where guessing mid-gap is 26% off. Any that it didn't find in the gap (5) count as at its edge. That passed our mark. The tests of the method as it's run here weren't blind: the calculation, and our rules for which values count, were refined after results on those cases had been seen, though nothing was fitted to them. Formation energies were checked only for 8 interstitial 3d metals in Si, and were 0.43 eV (16%) from measured ones on average, and mostly too low.", "formation_energies": "They are VASP's, all lowered by 0.02 eV, which is our DFT code's difference from it on single points at a charge of +1, each with its own elements. That is because VASP's PAW files here are lighter."}, "values": {"host_band_gap_in_HSE06_eV": 2.26, "stable_charges": [1, -1], "transition_levels": [{"charges": "+1/-1", "above_valence_band_eV": 1.82, "below_conduction_band_eV": 0.44}], "formation_energy_with_fermi_level_at_valence_band_top_eV": {"+1": 1.66, "0": 3.84, "-1": 5.29}, "formation_energy_with_fermi_level_in_mid_gap_eV": 2.79, "growth_for_these_energies": {"favours_the_defect": "most", "chemical_potentials_from_elements_at_0_K_eV": {"Ag": 0.0}, "in_equilibrium_with": ["elemental Ag"]}}, "bader_charges": {"method": "Bader's partition of r²SCAN's density in our DFT code, on VASP's structures and spins, in units of e. They are usually much smaller than formal charges.", "by_the_cell's_charge": {"+1": {"guest": 0.18, "nearest_neighbours": [{"element": "Ga", "count": 6, "mean_charge": 0.91, "in_the_perfect_crystal": 0.92}, {"element": "P", "count": 4, "mean_charge": -0.91, "in_the_perfect_crystal": -0.92}]}, "−1": {"guest": 0.06, "nearest_neighbours": [{"element": "Ga", "count": 1, "mean_charge": 0.42, "in_the_perfect_crystal": 0.92}, {"element": "P", "count": 3, "mean_charge": -0.89, "in_the_perfect_crystal": -0.92}]}}}, "second_code": {"method": "Our DFT code repeated the stable states in r²SCAN as single points on VASP's structures and spins, with its own PAW files and its own energies of the elements. It then searched each for a lower electronic state, with the spin free and the atoms held. The structures, the band edges, any change in a larger supercell and any hydrogen-like estimate are taken from the first calculation, so those aren't checked.", "levels_above_valence_band": {"(+1/−1)": {"VASP_eV": 1.82, "dft_eV": 1.83, "difference_as_percent_of_the_gap": 0.4}}, "formation_energy_from_the_elements_in_mid_gap": {"VASP_eV": 2.81, "dft_eV": 2.79, "difference_as_percent": -0.7}, "search_by_charge": {"+1": "It found no state more than 0.05 eV lower.", "−1": "It found no state more than 0.05 eV lower."}}}, "HSE06": {"method": {"name": "HSE06 supercell at one k-point, with the atoms relaxed from where r²SCAN left them after a search in PBEsol, and corrected for its size, with r²SCAN's changes of energy in a larger supercell of 128 atoms", "program": "Our DFT code, after the semilocal runs in VASP 6.6.1, with our own scripts for the search, the relaxations and the size correction", "known_error": "As it's run here, against 9 measured levels of interstitials (all in Si or Ge), this method was 0.13 eV off on average, or 12% of the gap (28% at worst), where guessing mid-gap is 26% off. Any that it didn't find in the gap (2) count as at its edge. That missed our pass mark, since it lacked over a fifth of the levels. It gave no value for 1 more. As it's run here, against 33 measured levels of 4d and 5d metals on a site (21 in Si or Ge), this method was 0.12 eV off on average, or 10% of the gap (32% at worst), and mostly too high, where guessing mid-gap is 26% off. Any that it didn't find in the gap (6) count as at its edge. That passed our mark. The tests of the method as it's run here weren't blind: the calculation, and our rules for which values count, were refined after results on those cases had been seen, though nothing was fitted to them."}, "values": {"host_band_gap_eV": 2.26, "stable_charges": null, "transition_levels": [{"charges": "+1/-1", "above_valence_band_eV": null, "below_conduction_band_eV": null}]}}, "DD-RSH-CAM": {"method": {"name": "DD-RSH-CAM supercell at one k-point, with the atoms relaxed from where r²SCAN left them after a search in PBEsol, and corrected for its size, with r²SCAN's changes of energy in a larger supercell of 128 atoms", "program": "Our DFT code, after the semilocal runs in VASP 6.6.1, with our own scripts for the search, the relaxations and the size correction", "known_error": "As it's run here, against 9 measured levels of interstitials (all in Si or Ge), this method was 0.23 eV off on average, or 20% of the gap (54% at worst), and mostly too high, where guessing mid-gap is 26% off. Any that it didn't find in the gap (2) count as at its edge. That missed our pass mark, since it lacked over a fifth of the levels. It gave no value for 1 more. As it's run here, against 31 measured levels of 4d and 5d metals on a site (21 in Si or Ge), this method was 0.17 eV off on average, or 13% of the gap (32% at worst), and mostly too high, where guessing mid-gap is 25% off. Any that it didn't find in the gap (6) count as at its edge. That passed our mark. It gave no value for 2 more. The tests of the method as it's run here weren't blind: the calculation, and our rules for which values count, were refined after results on those cases had been seen, though nothing was fitted to them."}, "values": {"host_band_gap_eV": 2.31, "stable_charges": null, "transition_levels": [{"charges": "+1/-1", "above_valence_band_eV": null, "below_conduction_band_eV": null}]}}}, "formation_energy_from_the_elements_in_mid_gap": {"about": "The guest comes from its element at 0 K, and any atom that it replaces returns to its own, so no compound limits their chemical potentials. The Fermi level is in the middle of HSE06's gap, and each method has its own lowest charge there. The elements have r²SCAN's structures and magnetic orders in each method, but for weak moments and moves worth under 0.05 eV, and any change that r²SCAN found in a larger supercell is added in each. Unless it's noted otherwise, the r²SCAN and rev-vdW-DF2 values are VASP's, shifted by our DFT code's difference from it on single points in r²SCAN. The HSE06 value comes from the same code and supercells as its levels, with no dispersion forces. The rev-vdW-DF2 value comes from single points in VASP on r²SCAN's structures and spins, at each charge within 0.5 eV of the lowest in r²SCAN. HSE06's and rev-vdW-DF2's formation energies haven't been checked against measurements.", "r²SCAN": {"program": "VASP, shifted towards our DFT code", "charge": 1, "energy_eV": 2.79}, "HSE06": {"program": "our DFT code", "charge": 1, "energy_eV": 2.7, "by_charge_with_fermi_level_at_valence_band_top_eV": {"+1": 1.57}}, "rev-vdW-DF2": {"program": "VASP, shifted towards our DFT code", "charge": 1, "energy_eV": 2.75}, "agreement": {"on_the_sign": "they agree", "spread_eV": 0.09, "spread_as_percent_of_the_mean_size": 3}}, "explaining_quantities": {"about": "These are for the first supercell, and the charges that came out stable, except those whose energy is only an estimate. Each functional relaxes from the last one's structure, and stops once it's predicted to gain under 8 meV more (16 in r²SCAN, after its first step), so distances may be a few hundredths of an Å off its own minimum, or still the last one's. One k-point can split bonds that should be equal, by as much as 6% for a soft centre in a narrow gap, and so a splitting of that size doesn't show a real distortion. A guest's move off its site may be false too. Orbitals are Kohn–Sham ones at the supercell's one k-point, which misses the band edges, and count from that functional's own valence-band top with no correction for the cell's charge, so they aren't transition levels. The nearest atoms needn't all be bonded.", "host_band_edges_on_r²SCAN's_structure_with_the_mean_potentials_aligned": {"r²SCAN": {"valence_band_top_eV": 0.0, "conduction_band_bottom_eV": 1.85}, "HSE06": {"valence_band_top_eV": -0.25, "conduction_band_bottom_eV": 2.01}}, "host_static_permittivity_in_r²SCAN_principal_values": [11.4, 11.4, 11.4], "r²SCAN": {"moments_and_shares": "within VASP's atomic spheres", "by_charge": {"+1": {"nearest_atoms_Å": {"P": [2.45, 2.45, 2.49, 2.5], "Ga": [2.73, 2.81, 2.81, 2.81, 2.82, 2.91]}, "largest_move_of_a_host_atom_Å": 0.15, "the_cell's_moment_μB": 0, "highest_filled_orbital": {"eV": -0.1, "percent_on_the_guest": 3}, "lowest_empty_orbital": {"eV": 2.04, "percent_on_the_guest": 18}}, "-1": {"nearest_atoms_Å": {"P": [2.3, 2.48, 2.49], "Ga": [2.46]}, "largest_move_of_a_host_atom_Å": 1.83, "the_cell's_moment_μB": 0, "highest_filled_orbital": {"eV": 0.86, "percent_on_the_guest": 5}, "lowest_empty_orbital": {"eV": 2.29, "percent_on_the_guest": 1}}}}, "HSE06": {"moments_and_shares": "Hirshfeld's and Voronoi's, in our DFT code", "by_charge": {"+1": {"is_settled": false, "nearest_atoms_Å": {"P": [2.46, 2.46, 2.5, 2.5], "Ga": [2.73, 2.81, 2.81, 2.81, 2.82, 2.89]}, "largest_move_of_a_host_atom_Å": 0.14, "the_cell's_moment_μB": 0, "highest_filled_orbital": {"eV": -0.16, "percent_on_the_guest": 2}, "lowest_empty_orbital": {"eV": 2.51, "percent_on_the_guest": 8}}, "-1": {"is_settled": false, "nearest_atoms_Å": {"P": [2.3, 2.49, 2.5], "Ga": [2.46]}, "largest_move_of_a_host_atom_Å": 1.81, "the_cell's_moment_μB": 0, "highest_filled_orbital": {"eV": 0.99, "percent_on_the_guest": 3}, "lowest_empty_orbital": {"eV": 2.72, "percent_on_the_guest": 1}}}}, "DD-RSH-CAM": {"moments_and_shares": "Hirshfeld's and Voronoi's, in our DFT code", "by_charge": {"+1": {"is_settled": false, "nearest_atoms_Å": {"P": [2.46, 2.46, 2.5, 2.5], "Ga": [2.73, 2.81, 2.81, 2.81, 2.82, 2.89]}, "largest_move_of_a_host_atom_Å": 0.15, "the_cell's_moment_μB": 0, "highest_filled_orbital": {"eV": -0.15, "percent_on_the_guest": 1}, "lowest_empty_orbital": {"eV": 2.6, "percent_on_the_guest": 6}}, "-1": {"is_settled": false, "nearest_atoms_Å": {"P": [2.3, 2.5, 2.51], "Ga": [2.47]}, "largest_move_of_a_host_atom_Å": 1.81, "the_cell's_moment_μB": 0, "highest_filled_orbital": {"eV": 1.04, "percent_on_the_guest": 3}, "lowest_empty_orbital": {"eV": 2.78, "percent_on_the_guest": 1}}}}}, "structure": {"host": {"relaxed_in": "r²SCAN", "relaxed_by": "our DFT code", "cell": {"a": 5.452}, "sites": [["Ga", "4a", 0, 0, 0], ["P", "4c", 0.25, 0.25, 0.25]], "starting_structure": "a measured one from the Crystallography Open Database"}, "defect_in_r²SCAN": {"supercell_vectors_Å": [[-8.178, 0.0, 8.178], [0.0, 8.178, 8.178], [-8.178, 8.178, 0.0]], "the_16_nearest_atoms_from_the_guest_by_charge_Å": {"+1": [["P", 1.45, -1.35, 1.45], ["P", -1.45, -1.34, -1.46], ["P", -1.4, 1.51, 1.41], ["P", 1.4, 1.51, -1.41], ["Ga", 0.0, -2.73, 0.0], ["Ga", -2.81, 0.09, -0.02], ["Ga", 2.81, 0.09, 0.01], ["Ga", 0.02, 0.09, 2.81], ["Ga", -0.01, 0.09, -2.81], ["Ga", 0.0, 2.91, 0.0], ["P", -1.37, -4.01, 1.38], ["P", 1.38, -4.01, -1.38], ["P", -4.09, -1.28, 1.37], ["P", 1.38, -1.29, -4.1], ["P", -1.37, -1.28, 4.11], ["P", 4.11, -1.28, -1.37]], "-1": [["P", -1.85, 0.96, -0.96], ["Ga", 0.75, -1.66, 1.65], ["P", 1.19, 0.9, 1.98], ["P", 1.23, -1.98, -0.88], ["Ga", -0.31, 2.18, -2.17], ["P", -1.63, -1.96, 1.99], ["Ga", 2.52, 2.19, 0.58], ["Ga", 2.53, -0.57, -2.19], ["P", 1.11, 0.8, -3.49], ["P", 1.1, 3.5, -0.79], ["Ga", -3.02, -0.56, -2.2], ["Ga", -3.03, 2.2, 0.56], ["Ga", -0.22, -3.28, -2.15], ["Ga", -0.24, 2.16, 3.3], ["P", 3.87, 0.8, -0.79], ["Ga", 2.48, -0.58, 3.31]]}}}, "notes": {"on all the methods": ["Charges from +3 to −1 were calculated, in a supercell of 54 atoms whose images lie 11.6 Å apart. There, at one mean-value k-point, away from Γ, VASP relaxed 93 defect structures with PBEsol, and then, with r²SCAN, the best at each charge that the defect held. A relaxation stops, often at its first step in the second functional, once it is predicted to gain under 4 meV more in the first or 8 meV in the second (16 after its first step), and that gain is counted. One that runs out of steps may have up to 50 meV left. The size correction (after Kumagai and Oba) uses a static permittivity of 11.4. Of the structures in PBEsol, 72 began from random places, at charges of +1, 0 and −1, and 19 of these came to no usable end. An earlier best structure at each such charge was also relaxed further in PBEsol, towards a tolerance of 0.2 meV. Where PBEsol left other forms near the best there, the lowest few were relaxed in r²SCAN too. Last, three in PBEsol began from the best structure of a nearby charge. That stage, with its finds carried to nearby charges, lowered the first supercell's own state by 0.17 eV at 0 and 1.21 eV at −1. Since the first supercell's size can decide between close structures, one more of them, at a charge of −1, was relaxed in r²SCAN in a larger one too. No clearly lower state came of that.", "Only its likeliest places and some random ones were calculated, so a lower one may have been missed.", "A guest that takes a host atom's site, and leaves that atom between the others, can count as this defect too, but the search often misses such forms. The values aren't compared with those of the two as separate defects, which may cost less.", "Only the nearest neighbours are listed, so longer bonds may be left out.", "Every value leaves out spin–orbit coupling, which in r²SCAN narrows the host's gap by 0.03 eV (1%).", "The host was relaxed with its symmetry kept. On a coarser k-mesh that both codes took, VASP's gap with the supercell's PAW files differs from our DFT code's in HSE06 by +0.000 eV (+0.0%), and in DD-RSH-CAM by +0.011 eV (+0.5%).", "DD-RSH-CAM's share of exact exchange comes from the electronic permittivity in r²SCAN, and wasn't made self-consistent. Fitted to the screening in the random-phase approximation on r²SCAN's bands, its inverse range is 1.25 Å⁻¹.", "The search can still miss a lower structure. In 91 settled defects of a random sample, twelve further random starting structures at each charge that they held lowered the least energy at some Fermi level by over 0.1 eV in 11, in r²SCAN's first supercell. The median of those falls was 0.4 eV (17% of the gap), and the largest 1.9 eV. Counting unstable charges too, 27 of 424 states fell by over 0.1 eV. This record's search had one more round than was tested there, and how often that still misses a structure wasn't measured.", "At a charge of 0, the search's last stage replaced its earlier state, for a gain of under 0.5 eV. That earlier state could still be the lower in a larger supercell or a hybrid.", "To scale any error here, 0.1 eV is 4.4% of this crystal's gap in HSE06. The tests and other runs of ours that the methods' notes cite mostly used earlier builds of the programs."], "on r²SCAN": ["Aligned by the mean electrostatic potential, HSE06's valence-band top lies 0.25 eV below r²SCAN's, and its conduction-band bottom 0.16 eV above r²SCAN's, whose gap is 1.85 eV with the supercell's settings. Unless it is said below, a deep level stays put while those edges move, so its depth changes by that edge's shift.", "With r²SCAN, VASP also relaxed the states that are stable or nearly so in a larger supercell, of 128 atoms whose images lie 15.4 Å apart, and corrected them likewise. That changed their energies by −0.03 eV at +1, −0.06 eV at 0 and −0.15 eV at −1. The results include those changes, while the structures and the relaxation that follows a capture are the first cell's. Any other charge takes the change of the nearest one that was repeated. Counting from the valence-band top, the first cell alone gave (+1/−1) at 1.88 eV.", "The level (+1/−1) takes more than one electron at once (negative U), and there the charge 0 lies 0.37 eV higher.", "At a charge of +1, it has 4 P at 2.45 to 2.50 Å and 6 Ga at 2.73 to 2.91 Å. At a charge of −1, it has 3 P at 2.30 to 2.49 Å and 1 Ga at 2.46 Å, and one Ga atom has moved 1.8 Å away from it.", "Of that relaxation, 0.04 eV is the correction for the cell's size, mostly for the ions' polarisation beyond it. The motion and its forces are only those within the cell. By the forces that set off that motion, the phonons' mean energy is 20 meV. That makes the band 0.20 eV wide at half its height in the cold, and 0.33 eV at 300 K. The two states' parabolas cross 0.81 eV up, which is the classical barrier to capture without light. Any error in HSE06's gap passes into these energies. That isn't among the levels above, since the state at a charge of 0 misses being stable by 0.37 eV where it comes nearest. In that state, with one unpaired electron and 41% of the atoms' spin on one Ga, it has 3 P at 2.40 to 2.64 Å and 4 Ga at 2.49 to 2.87 Å, and one Ga atom has moved 1.3 Å away from it. Stiff modes rule the phonons' mean energy, and far softer ones the atoms' motion, so that Huang–Rhys factor can't be trusted. This isn't the light of a transition within Ag's own d or f shells, which wasn't calculated. In our tests of an earlier version of this method in GaN, emission peaks were 0.15 to 0.9 eV too low, or 4 to 26% of its gap.", "Where Ag has a partly filled d or f shell, its levels are less sure, since r²SCAN misplaces such a shell.", "These further numbers aren't settled. At a charge of 0 the search for a trapped electron found one that is bound by 0.18 eV, but only 19% of it lies on its leading atom. The distortion that traps the electron costs 0.10 eV, so that its light would peak at 1.98 eV.", "The chemical potentials rest on energies at 0 K in r²SCAN, by our DFT code, of the elements, the host and any competing phases, each relaxed within its symmetry and searched for lower magnetic states in small cells. Those phases were picked from lists of known and predicted crystals by earlier calculations and learned potentials' estimates, so one may have been missed. Unmeasured cells that seem to be only the host with a little of the guest weren't counted."], "on HSE06": ["Our DFT code then relaxed the perfect cell and three of the defect's structures in HSE06, on the same lattice. The perfect cell's atoms hardly moved. The valence-band top is the perfect cell's highest level, moved by HSE06's step from its k-point to the true top, and the gap of 2.3 eV is HSE06's by our DFT code.", "At each structure's end our DFT code searched for a lower electronic state, with the net spin free. The atoms were held in that search, so it can miss a state that is lower only once they have moved. For the states that count it found none more than 0.03 eV lower.", "With r²SCAN, VASP also relaxed the states that are stable or nearly so in a larger supercell, of 128 atoms whose images lie 15.4 Å apart, and corrected them likewise. That changed their energies by −0.03 eV at +1, −0.06 eV at 0 and −0.15 eV at −1. HSE06 wasn't run in that cell, and its energies at those charges are given the same changes. Any other charge takes the change of the nearest one that was repeated.", "As the Fermi level rises through the gap, the defect's charge seems to go from +1 to −1. (+1/−1) isn't settled: at a charge of 0, the search for a trapped electron found, as its lowest, one that has at most a quarter of its orbital on any one atom, and whose depth this method can't give. Whatever that state's energy, the charges +1 and −1 cross 1.91 eV above the valence-band top and 0.35 eV below the conduction-band bottom, so the donor level is at least that deep. The charge of −1 may not be stable at all, since the state at a charge of 0 may lie lower.", "Counting from the valence-band top, the study from r²SCAN's energies, in the same gap, has (+1/−1) at 1.82 eV.", "At a charge of +1, it has 4 P at 2.46 to 2.50 Å and 6 Ga at 2.73 to 2.89 Å. At a charge of −1, it has 3 P at 2.30 to 2.50 Å and 1 Ga at 2.46 Å, and one Ga atom has moved 1.8 Å away from it.", "The defect's own relaxation in HSE06 gained 0.00 eV at +1, 0.01 eV at 0 and 0.01 eV at −1.", "Where Ag has a partly filled d or f shell, its levels are less sure, since its starting structures and spins come from semilocal functionals, and a hybrid too can misplace such a shell.", "These further numbers aren't settled. By HSE06's own states, at +1, 0 and −1, (+1/0) lies 0.05 eV inside the conduction band."], "on DD-RSH-CAM": ["Our DFT code then relaxed the perfect cell and three of the defect's structures in DD-RSH-CAM, on the same lattice. The perfect cell's atoms hardly moved. The valence-band top is the perfect cell's highest level, moved by DD-RSH-CAM's step from its k-point to the true top, and the gap of 2.3 eV is DD-RSH-CAM's by our DFT code. DD-RSH-CAM's share of exact exchange falls from 100% at short range to 11% at long range, which is the inverse of the crystal's electronic permittivity, and is half way between at 0.4 Å.", "At each structure's end our DFT code searched for a lower electronic state, with the net spin free. The atoms were held in that search, so it can miss a state that is lower only once they have moved. For the states that count it found none more than 0.03 eV lower.", "With r²SCAN, VASP also relaxed the states that are stable or nearly so in a larger supercell, of 128 atoms whose images lie 15.4 Å apart, and corrected them likewise. That changed their energies by −0.03 eV at +1, −0.06 eV at 0 and −0.15 eV at −1. DD-RSH-CAM wasn't run in that cell, and its energies at those charges are given the same changes. Any other charge takes the change of the nearest one that was repeated.", "As the Fermi level rises through the gap, the defect's charge seems to go from +1 to −1. (+1/−1) isn't settled: at a charge of 0, the search for a trapped electron found, as its lowest, one that has at most a quarter of its orbital on any one atom, and whose depth this method can't give. Whatever that state's energy, the charges +1 and −1 cross 2.02 eV above the valence-band top and 0.30 eV below the conduction-band bottom, so the donor level is at least that deep. The charge of −1 may not be stable at all, since the state at a charge of 0 may lie lower.", "Counting from the valence-band top, the study from r²SCAN's energies, in HSE06's gap of 2.3 eV, has (+1/−1) at 1.82 eV. That puts (+1/−1) 0.44 eV below HSE06's conduction-band bottom.", "At a charge of +1, it has 4 P at 2.46 to 2.50 Å and 6 Ga at 2.73 to 2.89 Å. At a charge of −1, it has 3 P at 2.30 to 2.51 Å and 1 Ga at 2.47 Å, and one Ga atom has moved 1.8 Å away from it.", "The defect's own relaxation in DD-RSH-CAM gained 0.00 eV at +1, 0.01 eV at 0 and 0.02 eV at −1.", "Where Ag has a partly filled d or f shell, its levels are less sure, since its starting structures and spins come from semilocal functionals, and a hybrid too can misplace such a shell.", "These further numbers aren't settled. By DD-RSH-CAM's own states, at +1, 0 and −1, (+1/0) lies 0.07 eV inside the conduction band."]}, "run_times": ["HSE06 single point, with a search for lower states, in our DFT code (54 atoms): 12 s on one H200.", "HSE06 relaxation, with a search for lower states, in our DFT code (54 atoms): 12 s on one H200.", "HSE06 band edges of the host in our DFT code (2 atoms): 6 s on 16 vCPUs (AMD EPYC).", "HSE06 relaxation, with a search for lower states, in our DFT code, 3 runs (55 atoms): 159 to 226 s each on 8 vCPUs (AMD EPYC).", "DD-RSH-CAM single point, with a search for lower states, in our DFT code (54 atoms): 23 s on one H200.", "DD-RSH-CAM relaxation, with a search for lower states, in our DFT code (54 atoms): 14 s on one H100.", "DD-RSH-CAM band edges of the host in our DFT code (2 atoms): 7 s on 16 vCPUs (AMD EPYC).", "DD-RSH-CAM relaxation, with a search for lower states, in our DFT code, 3 runs (55 atoms): 222 to 404 s each on 8 vCPUs (AMD EPYC, Intel Xeon).", "HSE06 single point of a reference in our DFT code (1 atoms): 9 s on 8 vCPUs (AMD EPYC).", "r²SCAN single point, with a search for lower states, in our DFT code, 3 runs (54 to 55 atoms): 57 to 94 s each on 8 vCPUs (AMD EPYC, Intel Xeon).", "r²SCAN single point of a reference in our DFT code (1 atoms): 5 s on 8 vCPUs (AMD EPYC)."]}